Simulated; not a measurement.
{"formula": "LaYCo2Ga2", "space_group": "P-3m1", "property": "plasma frequency and Fermi velocity", "method": {"name": "r²SCAN", "program": "The DFT code and BoltzTraP2 26.3.1", "known_error": "In our tests on 28 metals, its plasma frequencies missed the measured ones by 13% in the median and were mostly too high, most of all in the magnets Fe and FeSn, at 1.7 and 2.6 times the measured."}, "notes": ["BoltzTraP2 interpolated the bands from 5254 irreducible k-points. The sums over the Fermi surface are at 300 K, without spin–orbit coupling, averaged over magnetic domains. The plasma frequency is Drude's, unscreened. All electrons are taken to have one mean free path λ, which isn't calculated. Correlations that make electrons heavier are left out.", "These are the figures of the magnetic order that is given, and can change much with that order.", "The remaining notes are on the crystal's structure and ground state.", "r²SCAN puts the magnetic metals Cr, Fe and Co too low in energy beside many of their compounds, so one that has been made can seem unstable, most of all where that element is among its competing phases."], "caution": "The crystal's structure or ground state is in some doubt; see the notes after the results.", "values": {"plasma_frequency_eV": 2.64, "rms_fermi_velocity_1e5_m_per_s": 2.48, "resistivity_times_mean_free_path_1e-16_ohm_m2": 19.3, "lowest_plasma_frequency_eV": 2.27, "highest_plasma_frequency_eV": 2.8, "resistivity_times_mean_free_path_along_best_axis_1e-16_ohm_m2": 17.7, "resistivity_times_mean_free_path_along_worst_axis_1e-16_ohm_m2": 23.3}, "structure": {"cell": {"a": 4.297, "c": 7.625}, "sites": [["La", "1a", 0, 0, 0], ["Y", "1b", 0, 0, 0.5], ["Co", "2d", "1/3", "2/3", 0.2725], ["Ga", "2d", "1/3", "2/3", 0.7257]], "relaxed_in": "r²SCAN", "starting_structure": "a calculated one from the Alexandria database"}, "ground_state": {"method": "r²SCAN", "program": "dft", "energy_above_hull_meV_per_atom": 165, "magnetic_order": "antiferromagnetic"}, "notes_on_the_results": {"notes": ["The plasma frequency is 2.80 eV in the ab plane and 2.27 along c, with a root mean square of 2.64. On their own k-mesh, these sums have 0.88 states per eV and atom at the Fermi level.", "The resistivity times λ is 17.7 × 10⁻¹⁶ Ω m² in the ab plane and 23.3 along c, with a harmonic mean of 19.3.", "The remaining notes are on the crystal's structure and ground state.", "Only some starts reach its moments, and DFT often gives such a metal moments that the real one lacks, so this one's may not be real.", "In its magnetic order, a distortion strains the crystal by up to 2.0% and shifts atoms by up to 0.04 Å, which is averaged out in the structure that is given."]}, "run_times": {"this_property": ["r²SCAN single point with band energies, 20 runs (12 atoms, 384 k-points, spin-polarised): from 43 s (bands at 112 k-points) to 2.6 min (bands at 584 k-points) on 16 vCPUs, summing to 27 min.", "BoltzTraP2, band interpolation and Boltzmann transport, 4 runs (12 atoms, 18 bands): from 6 s (262 irreducible k-points) to 15 s (1,690 irreducible k-points) on 4 vCPUs (Intel Xeon), summing to 38 s.", "BoltzTraP2, band interpolation and Boltzmann transport (12 atoms, 18 bands, 5,254 irreducible k-points): 71 s on 32 vCPUs (Intel Xeon).", "Together these used 7.9 vCPU-hours."]}}